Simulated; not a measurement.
{"formula": "W3Co3N", "space_group": "Fd-3m", "property": "orbital make-up of the electronic states", "method": {"name": "r²SCAN, with Löwdin's projections of the states", "program": "our DFT code", "known_error": "In our tests on 61 crystals, our DFT code and VASP agreed within 0.05 eV on a centre and 1 point on a share nine times in ten, but another choice of orbitals often changes a share by 10 to 60% of itself, and typically moves a centre by 0.1 eV, or by 0.3 for an early metal's d and 0.7 for a metal's p."}, "notes": ["Our DFT code projects the states on free atoms' orbitals, made orthogonal by Löwdin's method, and our own script averages over energy, so counts and shares are approximate.", "A shell's centre is the mean energy of the middle 80% of its filled states, over all its element's atoms, and its marks are the means around their 10% and 90% points. Its count includes its share of the bonds, so a formally empty shell has one too.", "What a shell has below the lowest energy that is counted, as in the 2s bands of N, O and F, is left out, so its count can be short.", "Energies are from the Fermi level, and states are counted down to −12 eV. A shell may have gaps between its marks, so its centre is a mean and needn't be a level. Weight in a distant band can pull a mark far out, and the centre too.", "Densities of states are of both spins, and are converged to about 5%, except beside narrow peaks and in dips. Those at the Fermi level are averaged over about 0.1 eV, so beside a steep edge they take in its tail.", "The rest of the states lies in shells that aren't named, such as most elements' outer s, or in no orbital, as between the atoms. Most metals' empty p shells aren't projected on, so their neighbours' counts and shares take in part of that weight.", "These states are calculated without spin–orbit coupling, which would split W 5d.", "The remaining notes are on the crystal's structure and ground state.", "r²SCAN can give a metal moments that are too large, or that the real one lacks, and can choose the wrong order.", "r²SCAN puts the magnetic metals Cr, Fe and Co too low in energy beside many of their compounds, so this crystal's energy above the hull may be too high."], "structure": {"origin_choice": 2, "cell": {"a": 10.999}, "sites": [["W", "48f", 0.425, 0.125, 0.125], ["Co", "16c", 0, 0, 0], ["Co", "32e", 0.2054, 0.2054, 0.2054], ["N", "16d", 0.5, 0.5, 0.5]], "relaxed_in": "r²SCAN", "starting_structure": "a calculated one from the Materials Project"}, "values": {"filled_shells": {"W 5d": {"electrons_per_atom": 4.9, "centre_eV": -3.28, "lower_mark_eV": -7.1, "upper_mark_eV": -0.6}, "Co 3d": {"electrons_per_atom": 7.7, "centre_eV": -2.87, "lower_mark_eV": -4.9, "upper_mark_eV": -0.7}, "N 2p": {"electrons_per_atom": 4.1, "centre_eV": -7.26, "lower_mark_eV": -8.9, "upper_mark_eV": -3.4}}, "states_at_the_fermi_level_per_eV_per_atom": 0.58, "mean_states_per_eV_per_atom_in_ranges_from_the_fermi_level": {"−1.5 to 0 eV": 0.84, "−0.3 to 0 eV": 0.77, "0 to 0.3 eV": 0.54, "0 to 1.5 eV": 0.77}, "shares_at_the_fermi_level_percent": {"Co 3d": 50, "W 5d": 44, "N 2p": 2, "the rest": 5}, "states_at_the_fermi_level_per_eV_per_atom_of_its_element": {"W 5d": 0.59, "Co 3d": 0.68, "N 2p": 0.067}}, "ground_state": {"method": "r²SCAN", "program": "our DFT code", "energy_above_hull_meV_per_atom": 81, "magnetic_order": "ferromagnetic"}, "notes_on_the_results": {"notes": ["Within 1.5 eV of the Fermi level the density of states, per eV and atom and averaged over about 0.1 eV, is highest (1.14) at −0.85 eV. It stays above half of that from −1.23 to +0.03 eV. Within 1.5 eV of the Fermi level it is lowest (0.43) at −1.30 eV."]}, "run_times": {"this_property": ["Our DFT code, r²SCAN single point with density of states (28 atoms, 6×6×6 k-mesh, 11×11×11 k-mesh for the density of states, spin-polarised): 1.8 min on 16 vCPUs (AMD EPYC)."]}}